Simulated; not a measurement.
{"formula": "TiRhPtIn", "space_group": "I-4m2", "property": "surface energy and work function", "of": {"face": "(1 0 1)", "terminations": ["half a plane of Rh, with In at 0.90 Å beneath it as cut", "half a plane of Rh, with Ti at 0.90 Å beneath it as cut"]}, "method": {"name": "r²SCAN on a slab", "program": "dft", "known_error": "In our r²SCAN tests, work functions were 0.2 eV too low on average and up to 0.7 (37 faces of 16 crystals), and five elements' mean surface energies within 21% of measurement; compounds' are untested."}, "notes": ["The surface stress is rough: in our test on one face of a metal, it went from 0.8 to 1.9 N/m with the mesh and the thickness.", "The cut leaves half of one plane on each side, and a face that ends in a whole plane can have very different values.", "The cut breaks 11.4 Rh–In (2.78 Å), 11.4 Rh–Pt (2.91 Å), 11.4 Ti–In (2.91 Å), 11.4 Ti–Rh (2.78 Å), 5.7 Pt–In (2.78 Å) and 5.7 Ti–Pt (2.78 Å) bonds per nm², for the two new faces together.", "The slab's two sides differ, so its energy and stress are their means, and any pair of numbers is in the order of the terminations.", "The slab is bare and stoichiometric. A learned potential (PET-OMat) chose its cut and starting positions, from which r²SCAN relaxed it, with its middle held. A reconstruction may have been missed, and no other thickness was tried.", "The values leave out spin–orbit coupling."], "values": {"mean_surface_energy_J_per_m2": 1.88, "work_function_eV": [4.29, 4.06], "mean_tensile_surface_stress_averaged_over_directions_N_per_m": 2.6, "outer_atoms_move_out_from_slab_middle_A": [{"Rh": -0.45}, {"Rh": -0.23}]}, "structure": {"cell": {"a": 4.113, "c": 7.495}, "sites": [["Ti", "2a", 0, 0, 0], ["Rh", "2c", 0, 0.5, 0.25], ["Pt", "2d", 0, 0.5, 0.75], ["In", "2b", 0, 0, 0.5]], "relaxed_in": "r²SCAN", "starting_structure": "a calculated one from the Alexandria database", "slab": {"atoms": 32, "thickness_A": 14.4, "surface_cell": {"a": 4.74, "b": 7.51, "gamma": 99.0}}}, "ground_state": {"method": "r²SCAN", "program": "dft", "energy_above_hull_meV_per_atom": 25, "magnetic_order": "none"}, "notes_on_the_results": {"notes": ["Another cut of this face gives 1.93 J/m², as the mean of its two sides."]}, "run_times": {"this_property": ["The learned potential PET-OMat, first guess at the structure, which DFT may not use (4 atoms): 7 s on 4 vCPUs (AMD EPYC).", "The learned potential PET-OMat, screening and relaxations of candidate slabs, 3 runs (at most 112 atoms): from 25 s (1 face) to 1.7 min (13 faces) on 16 vCPUs (AMD EPYC), summing to 2.8 min.", "r²SCAN relaxation in a fixed cell, 5 runs (cell with vacuum): from 22 s (16 atoms, 81 k-points, 5 steps) to 95 s (32 atoms, 40 k-points, 9 steps) on 16 vCPUs, summing to 4.3 min.", "r²SCAN single point, 7 runs: from 16 s (8 atoms, 1,800 k-points) to 2.0 min (32 atoms, 96 k-points, cell with vacuum) on 16 vCPUs, summing to 5.8 min.", "r²SCAN single point, 3 runs (4 atoms): from 1.9 min (3,528 k-points) to 3.3 min (3,480 k-points) on 4 vCPUs (Intel Xeon), summing to 7.1 min.", "Together these used 3.9 vCPU-hours.", "These runs were for 5 cuts of its faces together."]}}